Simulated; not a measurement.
{"formula": "Rb2PdH4", "space_group": "P4_2/mnm", "property": "refractive index and optical absorption", "method": {"name": "r²SCAN by independent particles, moved to HSE06's gap, without excitons, local fields, phonons or spin–orbit coupling", "program": "dft", "known_error": "In our tests on 54 crystals with direct gaps over 1.2 eV, it missed the refractive index measured below the gap by 3% on average, while Abbe numbers were about a quarter too high, and absorption near the edge was often only half the measured."}, "notes": ["The onsets share the error of HSE06's gap. In our tests on nine compounds of Pd, Pt or Ir without moments, none an oxide, fluoride or chloride, HSE06 missed the measured gap by 0.3 eV on average, either way.", "The remaining notes are on the crystal's structure and ground state.", "The gap in r²SCAN is typically 20 to 30% too narrow, by our tests."], "values": {"refractive_index_at_long_wavelengths": 1.7, "electronic_permittivity": 2.88, "refractive_index_at_589_nm": 1.75, "refractive_index_at_589_nm_by_polarisation": {"across c": 1.74, "along c": 1.76}, "birefringence_at_long_wavelengths": 0.023, "birefringence_at_589_nm": 0.021, "abbe_number": 20, "onset_of_direct_absorption_at_1_per_μm_eV": 4.48, "onset_above_band_gap_eV": 0.15, "onset_of_direct_absorption_at_10_per_μm_eV": 4.69, "direct_absorption_at_589_nm_per_μm": 0, "efficiency_of_an_ideal_solar_cell_0.5_μm_thick_by_direct_absorption_percent": 0.0}, "structure": {"cell": {"a": 5.867, "c": 8.57}, "sites": [["Rb", "4d", 0, 0.5, 0.25], ["Pd", "2a", 0, 0, 0], ["H", "4e", 0, 0, 0.1921], ["H", "4f", 0.1987, 0.1987, 0]], "relaxed_in": "r²SCAN", "starting_structure": "a measured one, of the deuterated compound, from the Crystallography Open Database"}, "ground_state": {"method": "r²SCAN", "program": "dft", "energy_above_hull_meV_per_atom": 0, "magnetic_order": "none"}, "notes_on_the_results": {"notes": ["Every transition is moved up by 1.02 eV, which makes the least direct gap 4.34 eV, as in HSE06. That is also its band gap, to within 0.02 eV.", "The transition across r²SCAN's least direct gap, at Γ, is forbidden or nearly so: its Kane energy 2|p|²/m is under 0.01 eV. The first transition at that point whose mean Kane energy is 1 eV or more lies 0.70 eV higher.", "Some polarisation reaches 1 per μm at 4.46 eV, and at 5.01 eV all of them do, a spread of 0.56 eV. By axis, it is first reached at 4.46 eV across c and 5.01 eV along c.", "Up to 11 eV, the mean ε₂, smoothed, has peaks of 5.8 at 5.6 eV, 4.4 at 6.2 eV, 2.1 at 8.5 eV and 1.8 at 10.6 eV."]}, "run_times": {"this_property": ["HSE06 single point with band energies (14 atoms, 32 k-points, bands at 1 k-point): 19 s on 16 vCPUs (AMD EPYC).", "r²SCAN single point with independent-particle optics, 2 runs (14 atoms, 64 k-points): 9 s (1 k-point for the optics, 37 empty bands) and 64 s (67 empty bands) on 4 vCPUs (AMD EPYC).", "Together these used 9.9 vCPU-minutes."]}}